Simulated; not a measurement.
{"formula": "Ge7Si25", "space_group": "P1", "property": "point defect", "of": {"defect": "Si vacancy", "site": ["Si", "1a", 0.8705, 0.8768, 0.1257]}, "method": {"name": "DD-RSH-CAM supercell at one k-point, with the atoms held where r²SCAN left them after a search in PBEsol, and corrected for its size", "program": "VASP 6.6.1, with our DFT code for the band gap and the permittivities, and pydefect 0.10.1 for the correction", "known_error": "This sort of defect wasn't checked systematically, but donors' levels deeper than 0.1 eV were 0.4 eV from measured ones on average, and anion vacancies' 0.2 eV."}, "notes": ["Charges from +2 to −4 were calculated, in a supercell of 96 atoms whose images lie 11.0 Å apart. There, at one mean-value k-point, away from Γ, VASP relaxed 26 defect structures with PBEsol, and then, with r²SCAN, the best at each charge that the defect held. A relaxation stops, often at its first step in the second functional, once it is predicted to gain under 4 meV more in the first or 8 meV in the second, and that gain is counted. One that runs out of steps may have up to 50 meV left. The size correction (after Kumagai and Oba) uses a static permittivity of 12.3. Of three sites it is on the one that is lowest at a charge of 0, by 0.32 and 0.59 eV in PBEsol. Its other charges were started only there, and on another site its levels may differ. Of the 25 sites that Si has, only three were calculated."], "caution": "Some of these results are doubtful; see the notes after them.", "structure": {"cell": {"a": 6.721, "b": 6.722, "c": 15.523, "alpha": 90, "beta": 90, "gamma": 70.53}, "sites": [["Ge", "1a", 0, 0, 0], ["Ge", "1a", 0.0003, 0.5004, 0.1248], ["Ge", "1a", 0.3725, 0.873, 0.7513], ["Ge", "1a", 0.3789, 0.8723, 0.2521], ["Ge", "1a", 0.8712, 0.3775, 0.2544], ["Ge", "1a", 0.8729, 0.3722, 0.751], ["Ge", "1a", 0.9951, 0.9949, 0.2534], ["Si", "1a", -0.0001, 0.4999, 0.3804], ["Si", "1a", -0.0005, 0.4994, 0.625], ["Si", "1a", -0.0003, 0.4998, 0.8767], ["Si", "1a", 0.3733, 0.3736, 0.3782], ["Si", "1a", 0.373, 0.3732, 0.6259], ["Si", "1a", 0.3732, 0.3735, 0.8771], ["Si", "1a", 0.3729, 0.8734, 0.5022], ["Si", "1a", 0.3786, 0.8727, 0.0012], ["Si", "1a", 0.3792, 0.3729, 0.1258], ["Si", "1a", 0.4953, 0.4953, 0.2525], ["Si", "1a", 0.4949, 0.4948, 0.7514], ["Si", "1a", 0.5003, 0.0002, 0.1249], ["Si", "1a", 0.4998, -0.0002, 0.3795], ["Si", "1a", 0.4995, -0.0004, 0.625], ["Si", "1a", 0.4999, -0.0003, 0.8775], ["Si", "1a", 0.5, 0.4998, 0.0009], ["Si", "1a", 0.4995, 0.4995, 0.5021], ["Si", "1a", 0.8705, 0.8768, 0.1257], ["Si", "1a", 0.8716, 0.3773, 0.9991], ["Si", "1a", 0.8722, 0.8719, 0.3808], ["Si", "1a", 0.8722, 0.8718, 0.8747], ["Si", "1a", 0.8733, 0.3726, 0.5026], ["Si", "1a", 0.8728, 0.8726, 0.6259], ["Si", "1a", 0.9948, 0.9947, 0.7506], ["Si", "1a", 0.9995, 0.9994, 0.503]], "relaxed_in": "r²SCAN", "starting_structure": "a calculated one from the Open Quantum Materials Database"}, "values": {"host_band_gap_eV": 1.0, "stable_charges": null, "transition_levels": [{"charges": "0/-1", "above_valence_band_eV": 0.61, "below_conduction_band_eV": 0.39}, {"charges": "-1/-2", "above_valence_band_eV": 0.85, "below_conduction_band_eV": 0.15}]}, "ground_state": {"method": "r²SCAN", "program": "our DFT code", "energy_above_hull_meV_per_atom": 6, "magnetic_order": "none"}, "notes_on_the_results": {"notes": ["VASP then ran DD-RSH-CAM on five of the defect's structures and on the perfect cell, with the atoms held. Those are the states that were stable in r²SCAN or might become so, and the hybrid hasn't tested any other charge. The valence-band top is the perfect cell's highest level, moved by r²SCAN's step from its k-point to the true top, and the gap of 1.0 eV is DD-RSH-CAM's by our DFT code. DD-RSH-CAM's share of exact exchange falls from 100% at short range to 8% at long range, which is the inverse of the crystal's electronic permittivity, and is half way between at 0.4 Å.", "A carrier is widely spread in the hybrid. In so small a cell its exchange with itself and the size correction then make its level too deep, so that isn't settled.", "A charge of +2 isn't counted, since its last carriers are probably the band's own, which only so small a cell holds near the defect.", "As the Fermi level rises through the gap, the defect's charge seems to go from +2 to 0, then −1, then −2. (+2/0) isn't settled, and came out 0.04 eV above the valence-band top and 0.96 eV below the conduction-band bottom. It takes more than one electron at once (negative U), and there the charge +1 lies at most 0.04 eV higher (as 0 with a free hole). (0/−1) lies 0.61 eV above the valence-band top and 0.39 eV below the conduction-band bottom. (−1/−2) lies 0.85 eV above the valence-band top and 0.15 eV below the conduction-band bottom.", "Counting from the valence-band top, the study from r²SCAN's energies, in HSE06's gap of 1.1 eV, has (0/−1) at 0.17 eV; (−1/−2) at 0.88 eV. That puts (0/−1) 0.89 eV and (−1/−2) 0.18 eV below HSE06's conduction-band bottom. Not all of that study's levels are settled.", "At a charge of 0, its nearest Si (at first 2.35 Å away) moves about 0.25 Å inwards, and its 3 nearest Ge (at first 2.39 Å away) move about 0.25 Å inwards. At a charge of −1, with one unpaired electron and 51% of the atoms' spin on two Ge, its nearest Si (at first 2.35 Å away) moves about 0.35 Å inwards, and its 3 nearest Ge (at first 2.39 Å away) move about 0.3 Å inwards. At a charge of −2, its nearest Si (at first 2.35 Å away) moves about 0.55 Å inwards, and its 3 nearest Ge (at first 2.39 Å away) move about 0.4 Å inwards. At a charge of +2, its nearest Si (at first 2.35 Å away) moves about 0.05 Å outwards, and its 3 nearest Ge (at first 2.39 Å away) move by up to 0.4 Å inwards.", "At a charge of +2 a carrier has a wide orbital, which in so small a cell gains up to 0.12 eV too much by exchange with itself, so it may be bound that much less.", "That near the valence-band top, and at so high a charge, (+2/0) may not lie in the gap at all, given the error of the correction for the cell's size. That near the conduction-band bottom, and at so high a charge, (−1/−2) may not lie in the gap at all, given the error of the correction for the cell's size.", "The remaining notes are on the crystal's structure and ground state.", "At its size, the gap in r²SCAN is typically 20 to 40% too narrow, by our tests, and can be under half the real one."]}, "run_times": {"this_property": ["Our DFT code, r²SCAN DFPT permittivity and Born charges with their ground state (32 atoms, 32 k-points, 147-point k-mesh for the density and further k-points of its own for the field's response): 19 min on 16 vCPUs (AMD EPYC).", "Our DFT code, RPA@r²SCAN dielectric matrix at one q-point with its ground state (32 atoms, 2 k-points, 2,758 empty bands, 100 eV screening cutoff): 4.1 min on 16 vCPUs (AMD EPYC).", "Our DFT code, DD-RSH-CAM single point (32 atoms, 18 k-points): 5.0 min on 32 vCPUs (AMD EPYC).", "Our DFT code, DD-RSH-CAM's screened stand-in single point with band energies (32 atoms, 18 k-points, bands at 4 k-points): 7.7 min on 32 vCPUs (AMD EPYC).", "Our DFT code, r²SCAN single point (32 atoms, 18 k-points): 12 s on 16 vCPUs (AMD EPYC).", "Our DFT code, HSE06 single point with band energies (32 atoms, 18 k-points, bands at 4 k-points): 5.1 min on 32 vCPUs (AMD EPYC).", "Our DFT code, r²SCAN single point with band energies (32 atoms, 40 k-points, bands at 4 k-points): 24 s on 16 vCPUs (AMD EPYC).", "Our DFT code, r²SCAN DFPT Γ-point phonons, permittivity and Born charges with their ground state (32 atoms, 32 k-points, 147-point k-mesh for the density and further k-points of its own for the field's response): 22 min on 16 vCPUs (AMD EPYC).", "pydefect, finite-size charge corrections, 30 runs: 2 to 3 s each on 4 vCPUs, summing to 66 s.", "Its runs, timed or not, include those on the perfect crystal, and the semilocal search for the defect's structures."]}}